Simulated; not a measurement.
{"formula": "Ba2SnS4", "space_group": "Ama2", "property": "electric field gradients and quadrupole couplings", "method": {"name": "r²SCAN+rVV10", "program": "dft", "known_error": "In our tests on 74 crystals, 83 quadrupole couplings of various elements lay typically 10% from the measured ones, and within 25% four times in five, though small ones can be far off."}, "notes": ["The gradients are for atoms at rest. Vzz is the tensor's principal value of largest size. A coupling is the size of eQVzz/h, for the isotope's tabulated quadrupole moment Q (Stone, IAEA, INDC(NDS)-0833, 2021). A site's number counts its element's sites in the structure's order.", "Spin–orbit coupling is left out, which can move the gradients at and beside Sn. In our tests it moved some heavy elements' by next to nothing, and Bi's in Bi₂Se₃ by over half.", "The remaining notes are on the crystal's structure and ground state.", "The gap in r²SCAN+rVV10 is typically 20 to 30% too narrow, by our tests."], "caution": "The crystal's structure or ground state is in some doubt; see the notes after the results.", "structure": {"cell": {"a": 10.34, "b": 10.694, "c": 7.582}, "sites": [["Ba", "4a", 0, 0, 0], ["Ba", "4b", 0.25, 0.1885, 0.4589], ["Sn", "4b", 0.25, 0.2795, 0.9715], ["S", "4b", 0.25, 0.0791, 0.8226], ["S", "4b", 0.25, 0.4335, 0.7413], ["S", "8c", 0.0591, 0.2819, 0.1529]], "relaxed_in": "r²SCAN+rVV10", "starting_structure": "a calculated one from the Open Quantum Materials Database"}, "values": {"sites": {"Ba1": {"Vzz_1e21_V_per_m2": -12.3, "asymmetry": 0.29, "isotope": "137Ba", "quadrupole_coupling_size_MHz": 70.1, "highest_NQR_line_MHz": 35.6}, "Ba2": {"Vzz_1e21_V_per_m2": -12.3, "asymmetry": 0.19, "isotope": "137Ba", "quadrupole_coupling_size_MHz": 70.4, "highest_NQR_line_MHz": 35.4}, "Sn": {"Vzz_1e21_V_per_m2": 3.44, "asymmetry": 0.14}, "S1": {"Vzz_1e21_V_per_m2": 13.9, "asymmetry": 0.06, "Vzz_axis": "towards a neighbouring Sn", "isotope": "33S", "quadrupole_coupling_size_MHz": 23.3, "highest_NQR_line_MHz": 11.7}, "S2": {"Vzz_1e21_V_per_m2": 13.1, "asymmetry": 0.17, "Vzz_axis": "towards a neighbouring Sn", "isotope": "33S", "quadrupole_coupling_size_MHz": 21.9, "highest_NQR_line_MHz": 11.0}, "S3": {"Vzz_1e21_V_per_m2": 13.9, "asymmetry": 0.09, "Vzz_axis": "towards a neighbouring Sn", "isotope": "33S", "quadrupole_coupling_size_MHz": 23.3, "highest_NQR_line_MHz": 11.7}}}, "ground_state": {"method": "r²SCAN+rVV10", "program": "dft", "energy_above_hull_meV_per_atom": 13, "magnetic_order": "none"}, "notes_on_the_results": {"notes": ["By Löwdin's projections, S1's p orbital along the axis of Vzz holds 1.37 electrons, and the two across it 1.68 each on average; S2's p orbital along the axis of Vzz holds 1.35 electrons, and the two across it 1.70 each on average; S3's p orbital along the axis of Vzz holds 1.34 electrons, and the two across it 1.70 each on average. These counts move charge from anions to cations, so they compare only between sites with like neighbours, and to about 0.03 electron. In our tests such counts followed large changes of a gradient, but not always those of about 10%.", "The remaining notes are on the crystal's structure and ground state.", "The crystal lies 13 meV per atom above another structure of this formula, one from the Materials Project in space group P2_1/c."]}, "run_times": {"this_property": ["r²SCAN+rVV10 single point with electric field gradients (14 atoms, 96 k-points): 32 s on 4 vCPUs (AMD EPYC).", "r²SCAN+rVV10 single point (14 atoms, 96 k-points): 43 s on 4 vCPUs (AMD EPYC).", "Together these used 5.0 vCPU-minutes."]}}